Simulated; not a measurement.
{"series": "Core levels of the products of the adsorption of the compounds MH3 on bare Ru(0001)", "what_changes": "the central atom M", "about": "These values are gathered from the members' own records, and the series may have further members that aren't given here. A pair of members is compared in the methods that have both. The methods disagree on it if two put it in opposite orders, each by more than any stated margin, and it's otherwise too close to tell if one is within that margin. Signs are counted likewise. A percentage is null where the mean size is within the margin. Agreement between methods doesn't show that they're right.", "quantities": [{"quantity": "shift of the named atom's line from the free molecule's, in eV", "methods_and_checks": ["Plane-wave PAW DFT in VASP 6.6.1, as the difference of total energies with and without a core hole, corrected on a surface for the hole's periodic images. Each functional takes the same structure, which r²SCAN+rVV10 in our DFT code relaxed, mostly from a learned potential's proposal. Each element's binding energies are tied to one measured line, so the functionals' agreement on their size shows little, and it's their changes between members that test them. The runs have a frozen core, and on our test molecules r²SCAN's 2p shifts of Al, Si, P and S were on average 6 to 7% larger than all-electron PySCF's, by up to 0.6 eV, and some metals' were off by as large a share or more. A small shift whose initial- and final-state parts nearly cancel can be off by a larger one. A member with unlike atoms of an element gives the sort that its note names. Unless the quantity names an element, that atom can be of another element from one member to the next, as the one that binds comes first. Outside metals each face has its own zero, its vacuum level, so a change of binding energy between faces includes that of their potentials, and spectra wouldn't show it as it stands. Members can differ in their site and coverage, and their own records have the known errors."], "members": [{"member": "PH3", "note": "2p3/2 of P, bonded to 3 Ru of the surface; counted from free PH3's P bonded to 3 H; its sort is unchecked against measurements", "r²SCAN": -3.81, "RPBE": -3.89, "PBEsol": -3.46}, {"member": "AsH3", "note": "3d5/2 of As, bonded to 3 Ru of the surface; counted from free AsH3's As bonded to 3 H; its sort is unchecked against measurements", "r²SCAN": -3.72, "RPBE": -3.73, "PBEsol": -3.37}], "agreement": {"margin": 0.1, "all methods": {"on_each_member's_sign": {"agree": 2, "disagree": 0}, "on_each_pair's_order": {"agree": 0, "disagree": 0, "too_close_to_tell": 1}}, "RPBE against r²SCAN": {"on_each_member's_sign": {"agree": 2, "disagree": 0}, "on_each_pair's_order": {"agree": 0, "disagree": 0, "too_close_to_tell": 1}, "mean_difference": -0.045, "mean_absolute_difference_as_percent_of_the_mean_size": 1.2, "mean_absolute_difference_in_changes_between_members_as_percent_of_their_mean_size": null}, "PBEsol against r²SCAN": {"on_each_member's_sign": {"agree": 2, "disagree": 0}, "on_each_pair's_order": {"agree": 0, "disagree": 0, "too_close_to_tell": 1}, "mean_difference": 0.35, "mean_absolute_difference_as_percent_of_the_mean_size": 9.3, "mean_absolute_difference_in_changes_between_members_as_percent_of_their_mean_size": null}}}, {"quantity": "shift from the substrate's own line, of a surface atom that the species has changed, in eV", "methods_and_checks": ["Plane-wave PAW DFT in VASP 6.6.1, as the difference of total energies with and without a core hole, corrected on a surface for the hole's periodic images. Each functional takes the same structure, which r²SCAN+rVV10 in our DFT code relaxed, mostly from a learned potential's proposal. Each element's binding energies are tied to one measured line, so the functionals' agreement on their size shows little, and it's their changes between members that test them. The runs have a frozen core, and on our test molecules r²SCAN's 2p shifts of Al, Si, P and S were on average 6 to 7% larger than all-electron PySCF's, by up to 0.6 eV, and some metals' were off by as large a share or more. A small shift whose initial- and final-state parts nearly cancel can be off by a larger one. A member with unlike atoms of an element gives the sort that its note names. Unless the quantity names an element, that atom can be of another element from one member to the next, as the one that binds comes first. Outside metals each face has its own zero, its vacuum level, so a change of binding energy between faces includes that of their potentials, and spectra wouldn't show it as it stands. Members can differ in their site and coverage, and their own records have the known errors."], "members": [{"member": "PH3", "note": "3d5/2 of surface Ru bonded to H and 9 Ru, and to P of the species; its sort is unchecked against measurements", "r²SCAN": -0.24, "RPBE": -0.24, "PBEsol": -0.25}, {"member": "AsH3", "note": "3d5/2 of surface Ru bonded to H and 9 Ru, and to As of the species; its sort is unchecked against measurements", "r²SCAN": -0.28, "RPBE": -0.28, "PBEsol": -0.28}], "agreement": {"margin": 0.1, "all methods": {"on_each_member's_sign": {"agree": 2, "disagree": 0}, "on_each_pair's_order": {"agree": 0, "disagree": 0, "too_close_to_tell": 1}}, "RPBE against r²SCAN": {"on_each_member's_sign": {"agree": 2, "disagree": 0}, "on_each_pair's_order": {"agree": 0, "disagree": 0, "too_close_to_tell": 1}, "mean_difference": 0.0, "mean_absolute_difference_as_percent_of_the_mean_size": 0.0, "mean_absolute_difference_in_changes_between_members_as_percent_of_their_mean_size": null}, "PBEsol against r²SCAN": {"on_each_member's_sign": {"agree": 2, "disagree": 0}, "on_each_pair's_order": {"agree": 0, "disagree": 0, "too_close_to_tell": 1}, "mean_difference": -0.005, "mean_absolute_difference_as_percent_of_the_mean_size": 1.9, "mean_absolute_difference_in_changes_between_members_as_percent_of_their_mean_size": null}}}]}